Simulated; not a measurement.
{"formula": "Cu4O(AsO4)2", "space_group": "Pnma", "property": "electric field gradients and quadrupole couplings", "method": {"name": "r²SCAN+U (U = 3 eV on Cu)", "program": "dft", "known_error": "In our tests on 74 crystals, none a known magnet or with a U, 83 quadrupole couplings lay typically 10% from the measured ones, but small ones can be far off, and in four salts with nearly degenerate d orbitals Fe's Mössbauer splittings were mostly 1.6 to 3 times too large."}, "notes": ["The gradients are for atoms at rest. Vzz is the tensor's principal value of largest size. A coupling is the size of eQVzz/h, for the isotope's tabulated quadrupole moment Q (Stone, IAEA, INDC(NDS)-0833, 2021). A site's number counts its element's sites in the structure's order.", "The gradients are those of the magnetic state, whose order, uneven filling of the orbitals or slight distortion can give a site a gradient or an asymmetry that the structure's symmetry forbids. Where it makes a site's atoms differ, the largest is given. An NQR line leaves out the hyperfine field of that order, which would split it.", "The remaining notes are on the crystal's structure and ground state.", "In our tests on ten oxides and oxychlorides of divalent Cu, the gap in r²SCAN with a U missed measured ones by 0.4 eV on average, and was from 1.0 too narrow to 0.4 too wide.", "r²SCAN+U can choose the wrong magnetic order, or give one to a crystal that really has none."], "caution": "Some of these results are doubtful; see the notes after them.", "values": {"sites": {"Cu1": {"Vzz_1e21_V_per_m2": 20.4, "asymmetry": 0.29, "Vzz_axis": "along a (towards a neighbouring O)", "isotope": "63Cu", "quadrupole_coupling_size_MHz": 109, "highest_NQR_line_MHz": 55.1}, "Cu2": {"Vzz_1e21_V_per_m2": 20.9, "asymmetry": 0.51, "Vzz_axis": "towards a neighbouring O", "isotope": "63Cu", "quadrupole_coupling_size_MHz": 111, "highest_NQR_line_MHz": 57.9}, "Cu3": {"Vzz_1e21_V_per_m2": -14.5, "asymmetry": 0.03, "isotope": "63Cu", "quadrupole_coupling_size_MHz": 77.0, "highest_NQR_line_MHz": 38.5}, "As1": {"Vzz_1e21_V_per_m2": 3.24, "asymmetry": 0.66, "isotope": "75As", "quadrupole_coupling_size_MHz": 24.4, "highest_NQR_line_MHz": 13.0}, "As2": {"Vzz_1e21_V_per_m2": -1.55, "asymmetry": 0.99, "isotope": "75As", "quadrupole_coupling_size_MHz": 11.7, "highest_NQR_line_MHz": 6.72}, "O1": {"Vzz_1e21_V_per_m2": 11.9, "asymmetry": 0.52, "isotope": "17O", "quadrupole_coupling_size_MHz": 7.38, "highest_NQR_line_MHz": 2.11}, "O2": {"Vzz_1e21_V_per_m2": 13.0, "asymmetry": 0.76, "isotope": "17O", "quadrupole_coupling_size_MHz": 8.02, "highest_NQR_line_MHz": 2.21}, "O3": {"Vzz_1e21_V_per_m2": 13.3, "asymmetry": 0.64, "isotope": "17O", "quadrupole_coupling_size_MHz": 8.22, "highest_NQR_line_MHz": 2.31}, "O4": {"Vzz_1e21_V_per_m2": 1.99, "asymmetry": 0.92, "isotope": "17O", "quadrupole_coupling_size_MHz": 1.23, "highest_NQR_line_MHz": 0.331}, "O5": {"Vzz_1e21_V_per_m2": 15.2, "asymmetry": 0.16, "isotope": "17O", "quadrupole_coupling_size_MHz": 9.41, "highest_NQR_line_MHz": 2.81}, "O6": {"Vzz_1e21_V_per_m2": 11.9, "asymmetry": 0.61, "isotope": "17O", "quadrupole_coupling_size_MHz": 7.39, "highest_NQR_line_MHz": 2.08}, "O7": {"Vzz_1e21_V_per_m2": 13.7, "asymmetry": 0.52, "isotope": "17O", "quadrupole_coupling_size_MHz": 8.48, "highest_NQR_line_MHz": 2.43}}}, "structure": {"cell": {"a": 8.265, "b": 6.382, "c": 13.923}, "sites": [["Cu", "4c", 0.0814, 0.25, 0.0847], ["Cu", "4c", 0.3646, 0.25, 0.9461], ["Cu", "8d", 0.1445, 0.0064, 0.6543], ["As", "4c", 0.1594, 0.25, 0.414], ["As", "4c", 0.4999, 0.25, 0.6572], ["O", "4c", 0.0979, 0.25, 0.5314], ["O", "4c", 0.1116, 0.25, 0.7395], ["O", "4c", 0.1305, 0.25, 0.9361], ["O", "4c", 0.3124, 0.25, 0.0872], ["O", "4c", 0.3571, 0.25, 0.4014], ["O", "8d", 0.0888, 0.0265, 0.3614], ["O", "8d", 0.1181, 0.5348, 0.1506]], "relaxed_in": "r²SCAN+U (U = 3 eV on Cu)", "starting_structure": "a measured one from the Crystallography Open Database"}, "ground_state": {"method": "r²SCAN+U", "program": "dft", "energy_above_hull_meV_per_atom": 8, "magnetic_order": "antiferromagnetic"}, "notes_on_the_results": {"notes": ["By Löwdin's projections, Cu1's d orbitals hold 9.22 electrons, and dxy + dx²−y² − (dxz + dyz)/2 − dz² is +0.71, with z along the axis of Vzz; Cu2's d orbitals hold 9.25 electrons, and dxy + dx²−y² − (dxz + dyz)/2 − dz² is +0.66, with z along the axis of Vzz; Cu3's d orbitals hold 9.26 electrons, and dxy + dx²−y² − (dxz + dyz)/2 − dz² is −0.66, with z along the axis of Vzz. These counts move charge from anions to cations, so they compare only between sites with like neighbours, and to about 0.03 electron. A positive imbalance makes Vzz more positive, but uneven p orbitals, which aren't counted, often outweigh it.", "Where the asymmetry is near 1, Vzz's sign and axis say little.", "The remaining notes are on the crystal's structure and ground state.", "In its magnetic order, a distortion shifts atoms by up to 0.02 Å, which is averaged out in the structure that is given.", "The electrons with a U may settle in several states, and this is the lowest that a search found in this cell."]}, "run_times": {"this_property": ["r²SCAN+U single point with electric field gradients (120 atoms, 32 k-points, spin-polarised): 5.1 min on 32 vCPUs (AMD EPYC).", "r²SCAN+U single point (120 atoms, 32 k-points, spin-polarised): 6.5 min on 32 vCPUs (AMD EPYC).", "Together these used 6.2 vCPU-hours."]}}